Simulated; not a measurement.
{"formula": "LiVO2(TeO3)", "space_group": "P2_12_12_1", "property": "point defect", "of": {"defect": "N on O's site", "site": ["O", "4a", 0.1843, 0.6758, 0.0811]}, "method": {"name": "r²SCAN supercell at one k-point, searched from several starting structures in PBEsol, relaxed in VASP, given its energies by single points in our DFT code, corrected for its size, and set against HSE06's band edges", "program": "VASP 6.6.1 for the supercells' structures, with our DFT code for their energies, our DFT code for the band edges and the permittivity, and pydefect 0.10.1 for the correction", "known_error": "Twenty-four acceptors' levels were 0.26 eV from measured ones on average, and mostly too deep; formation energies were 0.5 eV off for Schottky and Frenkel pairs, nearly all in halides, and a like calculation of neutral oxygen vacancies was 0.8 eV off. All those tests but the oxygen vacancies' had VASP's energies for the supercells, and not our DFT code's. The cells weren't relaxed again in our DFT code, which would usually change the energies only slightly."}, "notes": ["The remaining notes are on the crystal's structure and ground state.", "In a chromate or an alkali metal's vanadate, the gap in r²SCAN can be too wide, as four were by 15 to 23% in our tests."], "caution": "Some of these results are doubtful; see the notes after them.", "values": {"host_band_gap_eV": 4.02, "stable_charges": null, "transition_levels": [{"charges": "+3/+2", "above_valence_band_eV": null, "below_conduction_band_eV": null}, {"charges": "+2/+1", "above_valence_band_eV": null, "below_conduction_band_eV": null}, {"charges": "+1/-1", "above_valence_band_eV": null, "below_conduction_band_eV": null}], "formation_energy_with_fermi_level_at_valence_band_top_eV": {"+3": null, "+2": null, "+1": null, "-1": 5.36}, "formation_energy_with_fermi_level_in_mid_gap_eV": 3.35, "growth_for_these_energies": {"favours_the_defect": "most", "chemical_potentials_from_elements_at_0_K_eV": {"N": -1.03, "O": -1.6}, "in_equilibrium_with": ["N₂ gas at 1000 K and 1 bar", "elemental Te", "solid Li₃VO₄ from the Materials Project", "solid LiV₂O₅ from the Materials Project"]}, "unpaired_electrons": {"+3": null, "+2": null, "+1": 0, "-1": 0}}, "structure": {"cell": {"a": 5.132, "b": 8.331, "c": 9.577}, "sites": [["Li", "4a", 0.037, 0.1195, 0.0262], ["V", "4a", 0.0419, 0.4767, 0.1482], ["Te", "4a", 0.037, 0.1845, 0.6466], ["O", "4a", 0.1589, 0.508, 0.3094], ["O", "4a", 0.1647, 0.0238, 0.5312], ["O", "4a", 0.1843, 0.6758, 0.0811], ["O", "4a", 0.2156, 0.1006, 0.8077], ["O", "4a", 0.2124, 0.3244, 0.0897]], "relaxed_in": "r²SCAN", "starting_structure": "a calculated one from the Materials Project"}, "ground_state": {"method": "r²SCAN", "program": "our DFT code", "energy_above_hull_meV_per_atom": 0, "magnetic_order": "none"}, "notes_on_the_results": {"notes": ["Charges from +3 to −1 were calculated, in a supercell of 64 atoms whose images lie 9.8 Å apart. There, at one mean-value k-point, away from Γ, VASP relaxed 19 defect structures with PBEsol, and then, with r²SCAN, the best at each charge that the defect held. A relaxation stops, often at its first step in the second functional, once it is predicted to gain under 4 meV more in the first or 8 meV in the second, and that gain is counted. One that runs out of steps may have up to 50 meV left. The size correction (after Kumagai and Oba) uses a static permittivity of 11 to 21 by axis. Of three sites it is on the one that is lowest at a charge of −1, by 0.29 and 0.55 eV in PBEsol. Its other charges were started only there, and on another site its levels may differ. Of the five sites that O has, only three were calculated.", "Aligned by the mean electrostatic potential, HSE06's valence-band top lies 0.52 eV below r²SCAN's, and its conduction-band bottom 0.55 eV above r²SCAN's, whose gap is 2.95 eV with the supercell's settings. These values leave out spin–orbit coupling, which hardly changes the ground state's gap. Unless it is said below, a deep level stays put while those edges move, so its depth changes by that edge's shift.", "The formation energies and levels are from single points in our DFT code with r²SCAN, at the same k-point, on the structures that VASP relaxed: the perfect cell's and the defect's at charges of +3, +2, +1, 0 and −1. The elements' energies are our DFT code's too, as the chemical potentials are. The structures, the spins, the orbitals that decide which states count and the trapped hole's binding are VASP's. So are r²SCAN's own gap and band edges above.", "At a charge of −1, it has 1 V at 1.92 Å and 2 Te at 1.96 to 2.12 Å, where O had 1 V at 1.92 Å and 1 Te at 1.95 Å. At a charge of +2, with one unpaired electron and 89% of the atoms' spin on one N and one O, it has 1 O at 1.32 Å and 1 V at 1.90 Å, where O had 1 V at 1.92 Å and 1 Te at 1.95 Å (of which 1 Te is now 2.36 Å away), and lies 0.3 Å off the site, and one O atom has moved 1.1 Å towards the defect's site. At a charge of +3, with two unpaired electrons and 76% of the atoms' spin on one N and one O, it has 1 O at 1.22 Å and 1 V at 1.94 Å, where O had 1 V at 1.92 Å and 1 Te at 1.95 Å (of which 1 Te is now 2.91 Å away), and lies 0.7 Å off the site, and one Te atom has moved 1.2 Å away from the defect's site.", "At a charge of +1 it or the atoms near it can rearrange, but the best such structure that was found misses being stable by 0.54 eV where it comes nearest: it has 1 O at 1.61 Å and 1 V at 1.82 Å, where O had 1 V at 1.92 Å and 1 Te at 1.95 Å (of which 1 Te is now 3.16 Å away), and lies 1.0 Å off the site.", "Where this defect's charge is +3 or +2, an atom has left its site, or a carrier lies some way off, so the defect has no clear centre. The size correction's point charge is then put at whichever of several places, among the defect's parts, makes the correction largest. One point charge describes so extended a defect only roughly, so those energies and their levels are less sure.", "These further numbers aren't settled. A state at a charge of 0 isn't counted, since a carrier might trap itself more deeply. At a charge of 0 the search for a trapped hole found one that is bound by 1.22 eV, but only 22% of it lies on its leading atom. The distortion that traps the hole costs 0.82 eV, so that its light would peak at 1.99 eV.", "The closed shell at a charge of +1 came out unstable beside a stable open one, from whose structure it wasn't started. So a lower form or spin of it may have been missed, and its energy and levels aren't settled. A charge of 0 may be stable too, since there is only a bound on its energy.", "These numbers aren't settled, and are only for information. With the Fermi level at the valence-band top, the formation energy came out at 2.65 eV at a charge of +1.", "N₂ and O₂ are taken as no richer than at 1000 K and 1 bar, and all else is at 0 K. With the Fermi level near enough to the valence-band top its energy is below zero, so it would form until it had pushed the Fermi level back.", "No charge more positive than +3 was calculated, though it may reach one, so a level may be missing, and the formation energy too high. Each charge's spin was chosen at a k-point that splits degenerate levels, and in PBEsol unless another came close there, so a higher one may be the true one. Only the nearest neighbours are listed, so longer bonds may be left out. In such a compound of V, HSE06's gap may be too wide as well as too narrow, and the levels' depths err with it. The edges' error also passes into the formation energies of charged states, and of those with a shallow or localised carrier.", "With two or more holes, this defect may have a lower structure than the search found, since the atoms around it can then bond or move in more ways than were tried. So the values that this is likeliest to change aren't given, and the others are for the structures that were found.", "The remaining notes are on the crystal's structure and ground state.", "Learned potentials relaxed some other structures of this formula and put them higher, and DFT didn't calculate them, so one may still be lower."]}, "run_times": {"this_property": ["Our DFT code, r²SCAN single point (32 atoms, 24 k-points): 14 s on 4 vCPUs (Intel Xeon).", "Our DFT code, HSE06 single point (32 atoms, 45 k-points): 3.2 min on 16 vCPUs (Intel Xeon).", "Our DFT code, r²SCAN single point with band energies (32 atoms, 54 k-points, bands at 4 k-points): 7 s on 16 vCPUs (AMD EPYC).", "Our DFT code, r²SCAN DFPT Γ-point phonons, permittivity and Born charges with their ground state (32 atoms, 24 k-points, further k-points of its own for the field's response): 2.3 min on 16 vCPUs (Intel Xeon).", "pydefect, finite-size charge corrections, 28 runs: 2 to 4 s each on 4 vCPUs, summing to 81 s.", "Our DFT code, r²SCAN single point, 6 runs (64 atoms, 1 k-point): from 10 s to 69 s (spin-polarised, charged cell) on 4 vCPUs (Intel Xeon), summing to 3.6 min.", "Its runs, timed or not, include those on the perfect crystal, and any on an element, but not those behind its hull of competing phases."]}}